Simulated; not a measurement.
{"formula": "FeC6O2N6H8", "space_group": "C2/m", "property": "refractive index and optical absorption", "method": {"name": "r²SCAN+rVV10 by independent particles, moved to HSE06's gap, without excitons, local fields, phonons or spin–orbit coupling", "program": "dft", "known_error": "We have no test on magnets, and in our tests on 54 other crystals with direct gaps over 1.2 eV, it missed the refractive index measured below the gap by 3% on average."}, "notes": ["The onsets share the error of HSE06's gap. In our tests on 44 magnetic insulators of 3d metals, HSE06 missed the measured gap, mostly an edge of absorption, by 0.7 eV on average, and was usually too wide.", "The remaining notes are on the crystal's structure and ground state.", "Without a U, the gap in r²SCAN+rVV10 of a compound with moments on an open d shell can be several times too narrow.", "r²SCAN+rVV10 can choose the wrong magnetic order, or give one to a crystal that really has none."], "caution": "Some of these results are doubtful; see the notes after them.", "structure": {"cell": {"a": 11.922, "b": 7.385, "c": 6.346, "beta": 120}, "sites": [["Fe", "2a", 0, 0, 0], ["C", "4i", 0.2325, 0, 0.8823], ["C", "8j", 0.0831, 0.3473, 0.353], ["O", "4i", 0.1869, 0, 0.0523], ["N", "4i", 0.3758, 0, 0.5308], ["N", "8j", 0.0518, 0.2045, 0.264], ["H", "4i", 0.148, 0, 0.7003], ["H", "4i", 0.259, 0, 0.2216], ["H", "8j", 0.2097, 0.3786, 0.0936]], "relaxed_in": "r²SCAN+rVV10", "starting_structure": "a measured one from the Crystallography Open Database"}, "values": {"refractive_index_at_long_wavelengths": 1.65, "electronic_permittivity": 2.72, "refractive_index_at_589_nm": 1.67, "refractive_index_at_589_nm_by_polarisation": {"at 5° from a": 1.47, "nearly perpendicular to the ab plane": 1.6, "along b": 1.9}, "birefringence_at_long_wavelengths": 0.402, "birefringence_at_589_nm": 0.43, "abbe_number": 42, "onset_of_direct_absorption_at_1_per_μm_eV": 4.92, "onset_above_band_gap_eV": 1.35, "onset_of_direct_absorption_at_10_per_μm_eV": 6.04, "direct_absorption_at_589_nm_per_μm": 0, "efficiency_of_an_ideal_solar_cell_0.5_μm_thick_by_direct_absorption_percent": 0.2}, "ground_state": {"method": "r²SCAN+rVV10", "program": "dft", "energy_above_hull_meV_per_atom": 306, "magnetic_order": "antiferromagnetic"}, "notes_on_the_results": {"notes": ["Every transition is moved up by 2.45 eV, which makes the least direct gap 3.57 eV, as in HSE06. That is also its band gap.", "The transition across r²SCAN+rVV10's least direct gap is forbidden or nearly so: its Kane energy 2|p|²/m is under 0.01 eV. No transition at that point up to 3.0 eV higher has a mean Kane energy of 1 eV.", "Direct absorption that is under 1 per μm, but can still matter in a thick piece, begins at the least direct gap of 3.57 eV.", "Some polarisation reaches 1 per μm at 3.58 eV, but from 3.66 to 4.89 eV none does, and only at 6.41 eV do they all. The first polarisation lies at 55° from b and the last at 5° from a, 68° apart. In between, the strongest absorption falls back to 0.00 per μm, at 4.13 eV.", "Up to 11 eV, the mean ε₂, smoothed, has peaks of 2.5 at 6.3 eV, 3.6 at 8.7 eV and 2.8 at 9.7 eV.", "The shift exceeds the gap that it corrects, so the strength of the absorption near the edge is uncertain. Where that absorption is strong, the index is uncertain too, even at long wavelengths. In a magnet one shift for all transitions is crude, and those within an ion's own shell, which colour many such crystals, are missing. Local fields would lower the index and the absorption most for light polarised perpendicular to its chains.", "A weaker band lies below the main absorption, and the onset at 1 per μm may be either's."]}, "run_times": {"this_property": ["HSE06 single point with band energies (46 atoms, 18 k-points, bands at 6 k-points, spin-polarised): 81 s on 16 vCPUs (AMD EPYC).", "r²SCAN+rVV10 single point with independent-particle optics, 2 runs (46 atoms, 90 k-points, spin-polarised): 74 s (1 k-point for the optics, 66 empty bands) and 28 min (125 empty bands) on 16 vCPUs (AMD EPYC).", "Together these used 8.1 vCPU-hours."]}}